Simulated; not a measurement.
{"conductor": "Ru (hcp)", "boundary": "Σ7 (21-30)[0001] symmetric tilt boundary", "disorientation_deg": 21.8, "guest": "Mg", "series": ["The resistance that guests add to the Σ7 (21-30)[0001] symmetric tilt boundary of Ru (hcp)", "The resistance that Mg adds to conductors' grain boundaries"], "method": "Landauer transmission at zero bias between two semi-infinite perfect crystals, from plane-wave PAW DFT in our DFT code, in r²SCAN, PBEsol and LAK (the meta-GGA of Lebeda, Aschebrock and Kümmel), all on one structure. The junction's potential comes from a slab of 109 atoms, with about 15 Å or more of each crystal, k-points that span 38 Å or more, a Gaussian smearing of 0.1 eV and no search for lower electronic states. Each crystal's potential comes from a bulk run of its own. The plane waves fade out smoothly around 450 eV in r²SCAN, 360 eV in PBEsol and 570 eV in LAK. The conductance per area, G, is averaged over the electrons' energies at 300 K, with the atoms at rest, and is summed over 962 inequivalent k-points in r²SCAN, which the program refined. With G₁ and G₂ the perfect crystals' ballistic conductances, the specific resistance is 1/G − (1/G₁ + 1/G₂)/2, a formula that takes the arriving electrons' directions to be randomised. 1 fΩ m² is 10⁻¹⁵ Ω m². Those sizes and methods are of the cell with 3.28 guests per nm². The clean boundary has the same cutoffs, in its own repeat.", "structure_found_by": "The clean boundary is flat, ordered and at 0 K. 1,330 trials on interatomic potentials, ranked by the learned potential PET-MAD, proposed its forms. r²SCAN relaxed the best in a periodic bicrystal, whose boundaries are about 12 Å apart, and this is the lowest that ended soundly, or the simplest that ties with it. It was then set between two perfect crystals at r²SCAN's lattice, which were held at the offset of that bicrystal's grains, and r²SCAN relaxed the 18 Å between them again, in a slab with about 7 Å or more of each. At 1.64 guests per nm², a learned potential proposed the guest's sites, r²SCAN relaxed 7 of them, and the lowest sound one was taken. Each denser cell starts from that site in a smaller repeat, with no new search, so it needn't be the lowest form at its coverage, and whether it would form wasn't calculated. Every cell was relaxed as a bicrystal with guests at one of its two boundaries, whose grains could part and slide, and then between perfect crystals as the clean one was. The guests are an ordered array, and not a random one. The dilute guest had no moment over 0.1 μB, so no cell has spin.", "tests": "On 15 ordered grain boundaries in 11 conductors, 25 Å of each crystal in the slab changed the resistance by at most 0.5%. Relaxing a region about 10 Å thicker around each of those boundaries changed its resistance by at most 2%. As a second code, SIESTA with TBtrans repeated 200 of our smaller ordered boundaries in PBEsol, on the same structures and by the same formula. Of those, 95 had a guest, and 183 were drawn at random. It gave no result on 2 more. Our DFT code's whole resistance differed from SIESTA's by a median 1.3%, and by at most 20%. In seven null tests, in which the guest was the host's own atom in a shaken supercell, the resistance came within 1.5% of the clean boundary's, and our margin for a real change is twice that. Without the refined run, what the guests add in the main method moved by a median 0.2% of the clean boundary's resistance, and by at most 3%, in 51 cells of 19 cases. A null test at copper's coherent twin was then 3.6% off, so without that run the margin is 7% at a boundary that reflects under a tenth.", "lab_check": "We found no usable measurement of what a known amount of an impurity adds to a boundary's resistance. On elemental metals' clean boundaries this method missed its lab check, as in earlier studies, since real polycrystals resisted up to several times as much.", "the_dilute_site": {"about": "In r²SCAN, PBEsol and RPBE, on r²SCAN's structures, scaled to each method's lattice, at a fixed length and at 0 K. A negative energy favours the boundary over the guest's lowest site in the bulk. In 20 tests, twice the area moved such an energy by about 0.04 eV on average (3 to 6% of the mean size), and by 0.2 eV at most. The lab check above isn't of these energies.", "sort": "in place of Ru", "distance_from_the_boundary's_plane_A": 0.66, "segregation_energy_eV": {"r²SCAN": -1.65, "PBEsol": -1.71, "RPBE": -1.58}}, "by_coverage": [{"guests_per_nm2": 1.64, "guests'_spacing_along_their_rows_and_between_those_A": [8.3, 7.3], "doubts": ["Some of these results are doubtful; see the notes after them."], "results": {"r²SCAN": {"specific_resistance_fOhm_m2": 0.73, "conductance_per_fOhm_m2": 0.7083, "perfect_crystal's_ballistic_conductance_per_fOhm_m2": 1.47, "percent_of_channels_reflected": 51.7, "program's_estimate_of_the_k_sum's_error_in_the_conductance_percent": 0.7}, "PBEsol": {"specific_resistance_fOhm_m2": 0.728, "conductance_per_fOhm_m2": 0.7074, "perfect_crystal's_ballistic_conductance_per_fOhm_m2": 1.46, "percent_of_channels_reflected": 51.5, "program's_estimate_of_the_k_sum's_error_in_the_conductance_percent": 0.8}, "LAK": {"specific_resistance_fOhm_m2": 0.741, "conductance_per_fOhm_m2": 0.7037, "perfect_crystal's_ballistic_conductance_per_fOhm_m2": 1.47, "percent_of_channels_reflected": 52.1, "program's_estimate_of_the_k_sum's_error_in_the_conductance_percent": 0.7}}, "clean_boundary's_specific_resistance_fOhm_m2": {"r²SCAN": 0.576, "PBEsol": 0.579, "LAK": 0.579}, "added_resistance_fOhm_m2": {"r²SCAN": 0.154, "PBEsol": 0.149, "LAK": 0.162}, "added_as_percent_of_the_clean": {"r²SCAN": 27, "PBEsol": 26, "LAK": 28}, "agreement": "All 3 methods with a value have it raise the resistance, by 26% to 28%.", "in_r²SCAN": {"guest's_neighbours_within_1.25_times_its_shortest_bonds_A": {"Ru": [2.72, 2.76, 2.78, 2.89, 2.89, 2.92, 2.92, 2.96, 2.96, 2.99, 2.99, 3.29, 3.35, 3.42]}, "widening_over_the_clean_boundary_A": 0.06, "grains'_slide_from_the_start_A": 0.03, "largest_change_in_a_distance_under_3.5_A_from_the_start_A": 0.02, "guest's_Bader_charge_e": 1.61}, "notes_on_the_results": {"doubts": ["In r²SCAN and PBEsol and LAK this cell or the clean one lacks the second, refined self-consistent run, so their difference is less sure."]}}, {"guests_per_nm2": 3.28, "guests'_spacing_along_their_rows_and_between_those_A": [4.3, 7.2], "doubts": ["Some of these results are doubtful; see the notes after them."], "results": {"r²SCAN": {"specific_resistance_fOhm_m2": 0.845, "conductance_per_fOhm_m2": 0.6545, "perfect_crystal's_ballistic_conductance_per_fOhm_m2": 1.46, "percent_of_channels_reflected": 55.3, "program's_estimate_of_the_k_sum's_error_in_the_conductance_percent": 0.8}, "PBEsol": {"specific_resistance_fOhm_m2": 0.839, "conductance_per_fOhm_m2": 0.6557, "perfect_crystal's_ballistic_conductance_per_fOhm_m2": 1.46, "percent_of_channels_reflected": 55.0, "program's_estimate_of_the_k_sum's_error_in_the_conductance_percent": 0.8}, "LAK": {"specific_resistance_fOhm_m2": 0.863, "conductance_per_fOhm_m2": 0.647, "perfect_crystal's_ballistic_conductance_per_fOhm_m2": 1.47, "percent_of_channels_reflected": 55.9, "program's_estimate_of_the_k_sum's_error_in_the_conductance_percent": 0.8}}, "clean_boundary's_specific_resistance_fOhm_m2": {"r²SCAN": 0.576, "PBEsol": 0.579, "LAK": 0.579}, "added_resistance_fOhm_m2": {"r²SCAN": 0.269, "PBEsol": 0.259, "LAK": 0.285}, "added_as_percent_of_the_clean": {"r²SCAN": 47, "PBEsol": 45, "LAK": 49}, "agreement": "All 3 methods with a value have it raise the resistance, by 45% to 49%.", "in_r²SCAN": {"guest's_neighbours_within_1.25_times_its_shortest_bonds_A": {"Ru": [2.74, 2.76, 2.76, 2.9, 2.9, 2.9, 2.9, 2.95, 2.95, 2.95, 2.95, 3.39, 3.39]}, "widening_over_the_clean_boundary_A": 0.12, "grains'_slide_from_the_start_A": 0.12, "largest_change_in_a_distance_under_3.5_A_from_the_start_A": 0.13, "guest's_Bader_charge_e": 1.61}, "notes_on_the_results": {"doubts": ["In r²SCAN and PBEsol and LAK this cell or the clean one lacks the second, refined self-consistent run, so their difference is less sure."]}}], "the_boundary": {"about": "In r²SCAN, for the clean boundary in the periodic bicrystal. A bond joins atoms within 3.24 Å. An atom is disturbed if its neighbours lie, as a root mean square, over a tenth of the shortest bond from their places in either grain.", "lattice_constants_A": [2.704, 2.704, 4.262], "energy_J_m2": 1.841, "excess_volume_A3_per_A2": 0.29, "repeat's_area_A2": 30.5, "the_boundary's_plane_is": "no mirror or glide plane", "disturbed_atoms_per_nm2": 32.8, "net_bonds_missing_per_nm2": 9.8, "shortest_distances_A": {"bicrystal": {"Ru–Ru": 2.38}, "bulk": {"Ru–Ru": 2.64}}}, "structure_at_3.28_guests_per_nm2": {"guest's_place_among_the_atoms_between_counted_from_0": 20, "repeat_in_the_plane_A": [[4.2623, 0.0, 0.0], [0.0, 7.1544, 0.0]], "lower_crystal": {"fills_the_heights_below_A": 3.179, "vectors_A": [[4.2623, 0.0, 0.0], [0.0, 7.1544, 0.0], [0.0, -2.5551, 0.8851]], "atoms_A": [["Ru", 1.066, 1.729, 5.686], ["Ru", 3.197, 3.262, 5.982]]}, "atoms_between_A": [["Ru", 3.197, 3.77, 3.329], ["Ru", 1.066, 6.834, 3.911], ["Ru", 3.197, 1.213, 4.208], ["Ru", 1.066, 4.279, 4.805], ["Ru", 3.197, 5.82, 5.088], ["Ru", 1.066, 1.72, 5.691], ["Ru", 3.197, 3.25, 5.979], ["Ru", 1.066, 6.335, 6.552], ["Ru", 3.197, 0.711, 6.9], ["Ru", 1.066, 3.761, 7.454], ["Ru", 3.197, 5.303, 7.705], ["Ru", 1.066, 1.227, 8.381], ["Ru", 3.197, 2.757, 8.695], ["Ru", 1.066, 5.81, 9.132], ["Ru", 3.197, 0.177, 9.514], ["Ru", 1.066, 3.266, 10.159], ["Ru", 3.197, 4.804, 10.329], ["Ru", 1.066, 0.653, 11.058], ["Ru", 3.197, 2.251, 11.361], ["Ru", 1.066, 5.466, 11.684], ["Mg", 3.197, 7.111, 12.896], ["Ru", 1.066, 2.69, 12.898], ["Ru", 3.197, 4.37, 12.899], ["Ru", 1.066, 5.466, 14.111], ["Ru", 3.197, 2.247, 14.433], ["Ru", 1.065, 0.651, 14.734], ["Ru", 3.197, 4.799, 15.464], ["Ru", 1.065, 3.262, 15.642], ["Ru", 3.197, 0.173, 16.28], ["Ru", 1.065, 5.806, 16.663], ["Ru", 3.197, 2.754, 17.104], ["Ru", 1.065, 1.224, 17.415], ["Ru", 3.196, 5.3, 18.089], ["Ru", 1.065, 3.759, 18.338], ["Ru", 3.196, 0.703, 18.896], ["Ru", 1.065, 6.327, 19.244], ["Ru", 3.196, 3.244, 19.812], ["Ru", 1.065, 1.712, 20.103], ["Ru", 3.196, 5.812, 20.711], ["Ru", 1.065, 4.271, 20.989], ["Ru", 3.196, 1.208, 21.589]], "upper_crystal": {"fills_the_heights_above_A": 21.731, "vectors_A": [[-4.2623, 0.0, 0.0], [0.0, -7.1544, 0.0], [0.0, 2.5551, 0.8851]], "atoms_A": [["Ru", 3.196, 5.3, 18.043], ["Ru", 1.065, 3.766, 18.338]]}}, "run_times": ["r²SCAN relaxation between two leads, in our DFT code (73 atoms): 12 s on one H200.", "r²SCAN relaxation of a bicrystal and its third vector, in our DFT code (108 atoms): 660 s on 32 vCPUs (Intel Xeon).", "r²SCAN relaxation of a bicrystal and its third vector, in our DFT code (108 atoms): 14 s on one H200.", "r²SCAN relaxation between two leads, in our DFT code, 2 runs (73 to 146 atoms): 101 to 255 s each on 32 vCPUs (AMD EPYC).", "r²SCAN transmission in our DFT code, 2 runs (109 to 218 atoms): 153 to 307 s each on one H100.", "PBEsol transmission in our DFT code, 2 runs (109 to 218 atoms): 139 to 261 s each on one H100.", "LAK transmission in our DFT code, 2 runs (109 to 218 atoms): 163 to 313 s each on one H100.", "r²SCAN transmission in our DFT code (109 atoms): 1,164 s on 32 vCPUs (Intel Xeon).", "PBEsol transmission in our DFT code (109 atoms): 3,491 s on 32 vCPUs (Intel Xeon).", "LAK transmission in our DFT code (109 atoms): 3,828 s on 32 vCPUs (Intel Xeon).", "r²SCAN relaxation of a bicrystal and its third vector, in our DFT code, 2 runs (54 atoms): 72 to 80 s each on 16 vCPUs (AMD EPYC)."]}